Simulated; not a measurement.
{"formula": "LuCo3", "space_group": "R-3m", "property": "relaxed structure and ground state", "method": {"name": "HSEsol", "program": "dft", "in_general": "The crystal is relaxed with density functional theory in a plane-wave PAW code, using HSEsol, a hybrid of PBEsol with a quarter of exact exchange at short range, with spin. DFT starts from a learned potential's guess (PET-MAD or PET-OMat) where that lies near the starting structure, and from the starting structure too where the guess goes far. A few collinear magnetic orders are tried wherever a moment survives, and the relaxation keeps the starting symmetry unless such an order lowers it. All this is at 0 K, for perfectly ordered crystals, without zero-point energy, spin–orbit coupling, a Hubbard U or long-range dispersion forces. Here r²SCAN relaxes each crystal first and searches its magnetic orders. HSEsol then relaxes it again on a coarser k-mesh, and its energy is corrected to the usual mesh by the change that r²SCAN shows between the two. In HSE06, where we tested it, that leaves an error of about 2 meV per atom in an insulator, and up to 20 in a metal. Where both functionals give a crystal no moments and a gap of over 0.15 eV, and r²SCAN shows that the coarser mesh displaces its structure, that is corrected in the same way.", "caveats": ["In a magnetic alloy or element, HSEsol has several states of the d orbitals, and one of lower symmetry may lie below this one. In our tests in HSE06 one did in four of eight such metals, by 0.04 to 0.21 eV per atom. Opposed spins can themselves lower the symmetry and reach such a state, so the difference between the two orders may be off by as much.", "The hcp Co that was compared keeps the crystal's symmetry. In our tests in HSE06, a state of its d orbitals with lower symmetry lay up to 0.11 eV per atom below that, though still above fcc Co.", "HSEsol keeps HSE06's screening length, which HSE06's authors chose partly by its agreement with 13 solids' measured band gaps."]}, "notes": ["In a magnetic alloy or element, HSEsol has several states of the d orbitals, and one of lower symmetry may lie below this one. In our tests in HSE06 one did in four of eight such metals, by 0.04 to 0.21 eV per atom. Opposed spins can themselves lower the symmetry and reach such a state, so the difference between the two orders may be off by as much.", "HSEsol began from r²SCAN's result, and ran on a coarser k-mesh. Its energy is corrected to the usual mesh by the change that r²SCAN shows between the two, which in a metal leaves it uncertain by 5 to 20 meV per atom.", "The hcp Co that was compared keeps the crystal's symmetry. In our tests in HSE06, a state of its d orbitals with lower symmetry lay up to 0.11 eV per atom below that, though still above fcc Co."], "structure": {"cell": {"a": 5.038, "c": 23.409}, "sites": [["Lu", "3a", 0, 0, 0], ["Lu", "6c", 0, 0, 0.144], ["Co", "3b", 0, 0, 0.5], ["Co", "6c", 0, 0, 0.3289], ["Co", "18h", 0.168, 0.832, 0.251]], "relaxed_in": "HSEsol", "starting_structure": "a calculated one from the Materials Project", "before_relaxation": {"space_group": "R-3m", "cell": {"a": 4.92, "c": 24.166}, "sites": [["Lu", "3a", 0, 0, 0], ["Lu", "6c", 0, 0, 0.1397], ["Co", "3b", 0, 0, 0.5], ["Co", "6c", 0, 0, 0.3346], ["Co", "18h", 0.1652, 0.8348, 0.2514]]}}, "values": {"volume_Å3_per_atom": 14.29, "density_g_per_cm3": 10.22, "formation_energy_eV_per_atom": -0.099, "band_gap_eV": 0.0, "magnetic_order": "ferromagnetic", "net_spin_moment_μB_per_formula_unit": 4.56, "largest_atomic_spin_moment_μB": 2.0}, "notes_on_the_results": {"notes": ["Relaxed LuCo₃: space group R-3m, 12 atoms in the primitive cell, 14.29 Å³ per atom, 10.22 g/cm³", "Neighbours: Lu1 has 18 Co (6 at 2.91 and 12 at 3.17 Å) and 2 Lu at 3.37 Å. Lu2 has 12 Co (9 at 2.90 and 3 at 2.96 Å) and 4 Lu (3 at 3.10 and 1 at 3.37 Å). Co1 has 6 Co at 2.44 Å and 6 Lu at 2.96 Å [icosahedron]. Co2 has 9 Co (3 at 2.34, 3 at 2.49 and 3 at 2.92 Å) and 3 Lu at 2.91 Å. Co3 has 7 Co at 2.34 to 2.54 Å and 5 Lu (3 at 2.90 and 2 at 3.17 Å) [icosahedron].", "Formation energy: −0.099 eV per atom, from hcp Lu (space group P6_3/mmc, ferromagnetic in the lowest state that our search found in HSEsol, unlike the real metal) and ferromagnetic fcc Co (space group Fm-3m; HSEsol puts this form 172 meV per atom lower than hcp Co).", "Magnetism: ferromagnetic, with a net moment of 4.56 μB per formula unit (μ₀M = 0.930 T). The moments within atomic spheres, whose radii are about 0.4 of each atom's shortest bond and so grow with it, are Lu1 −0.29, Lu2 −0.32, Co1 1.99, Co2 2.00, Co3 1.93 μB. The opposed moments on Lu are too small to count in the order's name, and over 0.5 μB they would make it ferrimagnetic. r²SCAN searched the magnetic orders from 14 collinear starts, and its best with opposed spins was then relaxed in HSEsol too. In HSEsol that lies 46 meV per Co above parallel spins, give or take 27 on these k-meshes. In r²SCAN itself, the best order with opposed spins lies 68 meV per Co above parallel spins.", "r²SCAN had relaxed the crystal to 14.01 Å³ per atom.", "Band gap (HSEsol): none, so it is a metal."]}, "run_times": {"this_calculation": ["r²SCAN single point, 6 runs: from 14 s (12 atoms, 98 k-points, spin-polarised) to 74 s (12 atoms, 196 k-points, spin-polarised, light settings) on 4 vCPUs (Intel Xeon), summing to 3.5 min.", "r²SCAN single point, 7 runs (spin-polarised): from 11 s (24 atoms, 98 k-points, light settings) to 66 s (24 atoms, 338 k-points) on 16 vCPUs (Intel Xeon), summing to 4.2 min.", "r²SCAN relaxation (12 atoms, 256 k-points, spin-polarised, 9 steps): 5.4 min on 16 vCPUs (Intel Xeon).", "r²SCAN single point, 4 runs (12 atoms, spin-polarised, light settings): from 1.7 min to 6.5 min (both of those: 196 k-points) on 4 vCPUs (Intel Xeon), summing to 12 min.", "r²SCAN single point, 6 runs (spin-polarised): from 28 s (24 atoms, 98 k-points, light settings) to 7.9 min (12 atoms, 196 k-points, light settings) on 16 vCPUs, summing to 13 min.", "r²SCAN relaxation, 4 runs (spin-polarised): from 22 s (12 atoms, 256 k-points, 2 steps) to 92 s (24 atoms, 128 k-points, 6 steps) on 16 vCPUs (Intel Xeon), summing to 3.6 min.", "HSEsol single point, 4 runs (spin-polarised): from 2.4 min (12 atoms, 98 k-points) to 22 min (24 atoms, 49 k-points) on 32 vCPUs, summing to 40 min.", "HSEsol relaxation, 2 runs (spin-polarised): 9.4 min (12 atoms, 98 k-points, 6 steps) and 52 min (24 atoms, 49 k-points, 7 steps) on 32 vCPUs.", "Together these used 62 vCPU-hours."]}}